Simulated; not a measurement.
{"formula": "RbLiHfS3", "space_group": "Cmcm", "property": "point defect", "of": {"defect": "Rb on Li's site"}, "method": {"name": "r²SCAN supercell at one k-point, searched from several starting structures in PBEsol, corrected for its size, and set against HSE06's band edges", "program": "VASP 6.6.1, with our DFT code for the band edges and the permittivity, and pydefect 0.10.1 for the correction"}, "notes": ["Charges from +4 to −2 were calculated, in a supercell of 60 atoms whose images lie 10.0 Å apart. There, at one mean-value k-point, away from Γ, VASP relaxed 26 defect structures with PBEsol, and then, with r²SCAN, the best at each charge that the defect held. A relaxation stops, often at its first step in the second functional, once it is predicted to gain under 4 meV more in the first or 8 meV in the second, and that gain is counted. One that runs out of steps may have up to 50 meV left. The size correction (after Kumagai and Oba) uses a static permittivity of 7 to 42 by axis.", "The remaining notes are on the crystal's structure and ground state.", "The gap in r²SCAN is typically 20 to 30% too narrow, by our tests."], "caution": "Some of these results are doubtful; see the notes after them.", "values": {"host_band_gap_eV": 2.51, "stable_charges": [4, 2, 0], "further_charges_may_be_stable": true, "transition_levels": [{"charges": "+4/+2", "above_valence_band_eV": null, "below_conduction_band_eV": null}, {"charges": "+2/0", "above_valence_band_eV": null, "below_conduction_band_eV": null}], "formation_energy_with_fermi_level_at_valence_band_top_eV": {"+4": null, "+2": null, "0": 3.54}, "formation_energy_with_fermi_level_in_mid_gap_eV": 3.54, "growth_for_these_energies": {"favours_the_defect": "most", "chemical_potentials_from_elements_at_0_K_eV": {"Rb": null, "Li": null}, "in_equilibrium_with": null}}, "structure": {"cell": {"a": 3.789, "b": 14.504, "c": 9.967}, "sites": [["Rb", "4c", 0, 0.2624, 0.25], ["Li", "4c", 0, 0.5432, 0.25], ["Hf", "4a", 0, 0, 0], ["S", "4c", 0, 0.9517, 0.25], ["S", "8f", 0, 0.3837, 0.5433]], "relaxed_in": "r²SCAN", "starting_structure": "a calculated one, made by putting other elements into a structure from the Materials Project or the Crystallography Open Database and relaxing it with the learned potential PET-OMat"}, "ground_state": {"method": "r²SCAN", "program": "our DFT code", "energy_above_hull_meV_per_atom": 6, "magnetic_order": "none"}, "notes_on_the_results": {"notes": ["Aligned by the mean electrostatic potential, HSE06's valence-band top lies 0.34 eV below r²SCAN's, and its conduction-band bottom 0.21 eV above r²SCAN's, whose gap is 1.96 eV with the supercell's settings. These values leave out spin–orbit coupling, which narrows the ground state's gap by 0.02 eV. Unless it is said below, a deep level stays put while those edges move, so its depth changes by that edge's shift.", "The level (+4/+2) is where those two charges cross, but the charge +3 may be stable between them, since its electron might trap itself in so polar a crystal, and no distortion that would trap it was calculated. The charge of +2 may not be stable at all, since the state at a charge of +3 may lie lower.", "At a charge of 0, it has 4 S at 2.84 to 3.33 Å and 2 Rb at 3.10 Å, where Li had 4 S at 2.32 Å, and lies 1.5 Å off the site, and 2 S atoms have moved 0.7 Å away from the defect's site. At a charge of +2, it has 5 S at 3.07 to 3.60 Å, 2 Rb at 3.18 to 3.35 Å and 2 Hf at 3.48 to 3.65 Å, where Li had 4 S at 2.32 Å and 2 Hf at 3.19 Å, and lies 1.7 Å off the site, and one S atom has moved 2.0 Å away from the defect's site, and two S have formed a bond of 2.07 Å. At a charge of +4, it has 6 S at 3.23 to 3.73 Å, 2 Rb at 3.32 Å and 2 Hf at 3.60 to 3.63 Å, where Li had 4 S at 2.32 Å and 2 Hf at 3.19 Å, and lies 1.6 Å off the site, and one S atom has moved 2.2 Å away from the defect's site, and two S have formed a bond of 2.06 Å.", "These energies put the crystal 6 meV per atom above its competing phases of other formulas, which is within the functional's error, so it is taken as level with them, which narrows the chemical potentials' range or fixes them.", "The following capture's numbers are only for information, and aren't settled, since one of its two states is never stable. At a charge of +1 the defect can capture an electron from the conduction-band bottom, which frees 1.74 eV. The atoms then move, by 4.9 amu^½ Å in mass-weighted distance, and give 0.73 eV to phonons, so the emission peaks at 1.01 eV. Of that relaxation, 0.24 eV is the correction for the cell's size, mostly for the ions' polarisation beyond it. The motion and its forces are only those within the cell. By the forces that set off that motion, the phonons' mean energy is 30 meV, and so the Huang–Rhys factor is 24. That makes the band 0.35 eV wide at half its height in the cold, and 0.48 eV at 300 K. The two states' parabolas cross 0.35 eV up, which is the classical barrier to capture without light. Any error in HSE06's gap passes into these energies. This capture is at the level (+1/0), 0.77 eV above the valence-band top and 1.74 eV below the conduction-band bottom. That isn't among the levels above, since the state at a charge of +1 didn't come out stable. In that state the hole traps itself. It is shared by two S, which close from 3.26 to 2.89 Å and hold 35% and 27% of its orbital.", "Where this defect's charge is +4 or +2, an atom has left its site, or a carrier lies some way off, so the defect has no clear centre. The size correction's point charge is then put at whichever of several places, among the defect's parts, makes the correction largest. One point charge describes so extended a defect only roughly, so those energies and their levels are less sure.", "A state at a charge of +3 isn't counted, since this method can't put a further, loosely held hole on the same footing as the trapped first one.", "With the Fermi level at the valence-band top, the formation energy is 2.77 eV at a charge of +1. By these runs that charge is never stable.", "The supercell's shape and volume were held, and the strain around this Rb reaches its images, so the formation energies may be too high or too low.", "The level (+4/+2) lies inside r²SCAN's own valence band, and would leave the gap if it moved with that edge to HSE06's. An electron that might trap itself beside it wasn't sought. This Rb has no valence electron left to give once the defect's charge is 0, so at +2 and +4 the further holes are on the host's atoms. Only the nearest neighbours are listed, so longer bonds may be left out. HSE06 often makes so wide a gap too narrow, by a few tenths of an eV or, in the widest, by over 2 eV, so levels may lie further from one edge or both than is given, and one just inside the true gap may be missed. The edges' error also passes into the formation energies of charged states, and of those with a shallow or localised carrier.", "Another form of this crystal is 2 meV per atom lower, so this one may be unstable to a distortion that this supercell can't hold.", "At one or more charges, the potentials at the distant atoms, on which the correction for the supercell's size is aligned, disagree among themselves. So that correction is unusually uncertain there, and the values that it's likeliest to spoil aren't given.", "With two or more holes, this defect may have a lower structure than the search found, since the atoms around it can then bond or move in more ways than were tried. So the values that this is likeliest to change aren't given, and the others are for the structures that were found.", "A further or more stable competing phase may rule out the chemical potentials that this study found for its formation energies, so those potentials aren't given. The formation energies themselves would hardly change."], "on_the_method": {"known_error": "This sort of defect wasn't checked systematically, but donors' levels deeper than 0.1 eV were 0.4 eV from measured ones on average, and anion vacancies' 0.6 eV; formation energies were 0.5 eV off for Schottky and Frenkel pairs, nearly all in halides, and a like calculation of neutral oxygen vacancies was 0.8 eV off."}}, "run_times": {"this_property": ["Our DFT code, r²SCAN single point (12 atoms, 48 k-points): 9 s on 4 vCPUs (AMD EPYC).", "Our DFT code, HSE06 single point with band energies (12 atoms, 48 k-points, bands at 3 k-points): 77 s on 16 vCPUs (AMD EPYC).", "Our DFT code, r²SCAN single point with band energies (12 atoms, 80 k-points, bands at 4 k-points): 11 s on 4 vCPUs (AMD EPYC).", "Our DFT code, r²SCAN DFPT Γ-point phonons, permittivity and Born charges with their ground state (12 atoms, 81 k-points, 375-point k-mesh for the density and further k-points of its own for the field's response): 87 s on 16 vCPUs (AMD EPYC).", "pydefect, finite-size charge corrections, 31 runs: 2 to 6 s each on 4 vCPUs, summing to 82 s.", "Its runs, timed or not, include those on the perfect crystal, and any on an element, but not those behind its hull of competing phases."]}}